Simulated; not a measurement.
{"formula": "Co2FeGa", "space_group": "P4/mmm", "property": "electric field gradients and quadrupole couplings", "method": {"name": "r²SCAN", "program": "dft", "known_error": "In our tests on 74 crystals, none a known magnet or with a U, 83 quadrupole couplings lay typically 10% from the measured ones, but small ones can be far off, and in four salts with nearly degenerate d orbitals Fe's Mössbauer splittings were mostly 1.6 to 3 times too large."}, "notes": ["The gradients are for atoms at rest. Vzz is the tensor's principal value of largest size. A coupling is the size of eQVzz/h, for the isotope's tabulated quadrupole moment Q (Stone, IAEA, INDC(NDS)-0833, 2021).", "The gradients are those of the magnetic state, whose order, uneven filling of the orbitals or slight distortion can give a site a gradient or an asymmetry that the structure's symmetry forbids. Where it makes a site's atoms differ, the largest is given. An NQR line leaves out the hyperfine field of that order, which would split it.", "The remaining notes are on the crystal's structure and ground state.", "r²SCAN puts the magnetic metals Cr, Fe and Co too low in energy beside many of their compounds, so one that has been made can seem unstable, most of all where that element is among its competing phases.", "r²SCAN can give a metal moments that are too large, or that the real one lacks, and can choose the wrong order."], "caution": "Some of these results are doubtful; see the notes after them.", "structure": {"cell": {"a": 2.889, "c": 5.583}, "sites": [["Co", "2g", 0, 0, 0.2432], ["Fe", "1c", 0.5, 0.5, 0], ["Ga", "1d", 0.5, 0.5, 0.5]], "relaxed_in": "r²SCAN", "starting_structure": "a calculated one from the Open Quantum Materials Database"}, "values": {"sites": {"Co": {"Vzz_1e21_V_per_m2": -1.97, "asymmetry": 0.0, "isotope": "59Co", "quadrupole_coupling_size_MHz": 20.0, "highest_NQR_line_MHz": 4.29}, "Fe": {"Vzz_1e21_V_per_m2": 1.79, "asymmetry": 0.0}, "Ga": {"Vzz_1e21_V_per_m2": -1.84, "asymmetry": 0.0, "Vzz_axis": "along c (towards a neighbouring Fe)", "isotope": "69Ga", "quadrupole_coupling_size_MHz": 7.59, "highest_NQR_line_MHz": 3.8}}}, "ground_state": {"method": "r²SCAN", "program": "dft", "energy_above_hull_meV_per_atom": 43, "magnetic_order": "antiferromagnetic"}, "notes_on_the_results": {"notes": ["By Löwdin's projections, Ga's p orbital along the axis of Vzz holds 1.01 electrons, and the two across it 0.86 each on average. These counts move charge from anions to cations, so they compare only between sites with like neighbours, and to about 0.03 electron. In our tests an imbalance of under 0.2 electron followed the gradient poorly.", "At Co and Fe, a coarser mesh of k-points may change the gradient by up to a quarter, or by 0.04 × 10²¹ V/m² where it is small.", "The remaining notes are on the crystal's structure and ground state.", "The crystal lies 43 meV per atom above another structure of this formula, a measured one (COD 1524168) in space group Fm-3m."]}, "run_times": {"this_property": ["r²SCAN single point with electric field gradients, 2 runs (8 atoms, spin-polarised): 26 s (1,936 k-points) and 39 s (4,000 k-points) on 16 vCPUs (AMD EPYC).", "r²SCAN single point (8 atoms, 2,312 k-points, spin-polarised): 34 s on 16 vCPUs (AMD EPYC).", "Together these used 26 vCPU-minutes."]}}